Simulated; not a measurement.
{"formula": "CoAgZn6", "space_group": "P4/mmm", "property": "orbital make-up of the electronic states", "method": {"name": "r²SCAN, with Löwdin's projections of the states", "program": "our DFT code", "known_error": "In our tests on 61 crystals, our DFT code and VASP agreed within 0.05 eV on a centre and 1 point on a share nine times in ten, but another choice of orbitals often changes a share by 10 to 60% of itself, and typically moves a centre by 0.1 eV, or by 0.3 for an early metal's d and 0.7 for a metal's p."}, "notes": ["Our DFT code projects the states on free atoms' orbitals, made orthogonal by Löwdin's method, and our own script averages over energy, so counts and shares are approximate.", "A shell's centre is the mean energy of the middle 80% of its filled states, over all its element's atoms, and its marks are the means around their 10% and 90% points. Its count includes its share of the bonds, so a formally empty shell has one too.", "In our tests against measurement (in arXiv:1505.05245 and arXiv:2007.11150), r²SCAN put the d states of Zn and Cd 1.6 to 3.2 eV too high.", "Energies are from the Fermi level, and states are counted down to −12 eV, or −17 for Zn 3d. A shell may have gaps between its marks, so its centre is a mean and needn't be a level. Weight in a distant band can pull a mark far out, and the centre too.", "Densities of states are of both spins, and are converged to about 5%, except beside narrow peaks and in dips. Those at the Fermi level are averaged over about 0.1 eV, so beside a steep edge they take in its tail.", "The remaining notes are on the crystal's structure and ground state.", "r²SCAN puts the magnetic metals Cr, Fe and Co too low in energy beside many of their compounds, so one that has been made can seem unstable, most of all where that element is among its competing phases.", "r²SCAN can give a metal moments that are too large, or that the real one lacks, and can choose the wrong order."], "caution": "Some of these results are doubtful; see the notes after them.", "structure": {"cell": {"a": 3.747, "c": 7.844}, "sites": [["Co", "1a", 0, 0, 0], ["Ag", "1b", 0, 0, 0.5], ["Zn", "1c", 0.5, 0.5, 0], ["Zn", "1d", 0.5, 0.5, 0.5], ["Zn", "4i", 0, 0.5, 0.2368]], "relaxed_in": "r²SCAN", "starting_structure": "a calculated one from the Alexandria database"}, "values": {"filled_shells": {"Co 3d": {"electrons_per_atom": 8.0, "centre_eV": -2.31, "lower_mark_eV": -3.9, "upper_mark_eV": -0.8}, "Ag 4d": {"electrons_per_atom": 9.8, "centre_eV": -5.8, "lower_mark_eV": -7.6, "upper_mark_eV": -4.8}, "Zn 3d": {"electrons_per_atom": 10.0, "centre_eV": -7.94, "lower_mark_eV": -8.6, "upper_mark_eV": -7.3}}, "states_at_the_fermi_level_per_eV_per_atom": 0.2, "mean_states_per_eV_per_atom_in_ranges_from_the_fermi_level": {"−1.5 to 0 eV": 0.38, "−0.3 to 0 eV": 0.26, "0 to 0.3 eV": 0.24, "0 to 1.5 eV": 0.34}, "shares_at_the_fermi_level_percent": {"Co 3d": 27, "Zn 3d": 1, "Ag 4d": 1, "the rest": 71}, "states_at_the_fermi_level_per_eV_per_atom_of_its_element": {"Co 3d": 0.43, "Ag 4d": 0.02, "Zn 3d": 0.004}}, "ground_state": {"method": "r²SCAN", "program": "our DFT code", "energy_above_hull_meV_per_atom": 60, "magnetic_order": "ferromagnetic"}, "notes_on_the_results": {"notes": ["Within 1.5 eV of the Fermi level the density of states, per eV and atom and averaged over about 0.1 eV, is highest (0.53) at −0.55 eV. Within 1.5 eV of the Fermi level it is lowest (0.20) at the Fermi level.", "The rest of the states lies in shells that aren't named, such as most elements' outer s, or in no orbital, as between the atoms. At the Fermi level it is so large that the named shells are a poor description. Most metals' empty p shells aren't projected on, so their neighbours' counts and shares take in part of that weight."]}, "run_times": {"this_property": ["Our DFT code, r²SCAN single point with density of states (8 atoms, 500 k-points, 2,916-point k-mesh for the density of states, spin-polarised): 71 s on 16 vCPUs (AMD EPYC)."]}}